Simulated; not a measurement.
{"material": "amorphous SiO₂/largely crystalline HfO₂ with an oxide layer of 50% Ga and 50% Sr", "family": "dipole layers between amorphous silica and largely crystalline hafnia", "design": {"dopant": "Sr", "codopant": "Ga", "share": 50}, "added_cations_1e14_per_cm2": {"Ga": 3.63, "Sr": 3.63}, "method": "Learned potentials made this structure. NEP89 quenched the two films, and PET-MAD relaxed them, and then, with every mass set to 25 u, melted the middle of the stack at 5000 K, held it at 3200 K for 4.5 ps, cooled it to 1400 K in 9 ps and then to 100 K, and relaxed it. r²SCAN at 500 eV (PAW, Γ point, dipole correction) then relaxed it for up to 12 steps, towards 0.12 eV/Å. Atoms tagged 0 stayed where the potentials put them, and those tagged 2 moved as one body. The undoped stacks' and crystalline oxides' values were calculated beforehand in the DFT code, with the same PAW files. A threshold shift is the vacuum step of a blank, which is the same stack with a layer of HfO₂, less this stack's.", "check_against_measurements": "This method missed its check: for six elements, differences between mean shifts were 0.32 V off, where 0.25 was allowed and predicting no change gives 0.44. That supports a large change's direction, and not its size. The other quantities are unchecked. No measured shift was compared for Ga. Measured with Sr alone, in other stacks: the most negative of five caps of unknown dose (Kirsch et al., Applied Physics Letters, 2008), whose shifts were 0.25 to 0.6 V in size (Sivasubramani et al., VLSI Symposium 2007).", "limits": "There is no silicon channel, gate metal or fixed charge, and the layer was put at the interface by hand. The potentials have no explicit long-range electrostatics. PET-MAD's energies favour large dipoles more than r²SCAN's do, so it probably exaggerates differences between layers. The slab's free faces can set its gap. The melt's height is fixed by an assumed volume for each oxide, which the added thickness mostly repeats.", "note": "This is one small glass. Its step scatters from glass to glass by 0.6 to 1.2 V, depending on the layer, so only the mean of many is a prediction. A state's shares are as the DFT code divides it among the atoms, and another division would give other shares.", "zero_of_the_shifts": "The blank only adds HfO₂ to HfO₂, which should shift nothing, yet its vacuum step lies 0.26 ± 0.05 V from that of the stack with no layer, for an unknown cause. So the zero of these shifts is unsure by about that much, and those from the blank were mostly more negative than the measured ones.", "threshold_shift_of_all_cells_V": {"mean": -0.615, "standard_error": 0.08, "cells": 128, "mean_from_the_stack_with_no_layer": -0.35}, "r2SCAN": {"vacuum_step_hafnia_less_silica_eV": -2.049, "slab_gap_eV": 3.546, "highest_filled_state_shares": {"O": 0.94, "Si": 0.04, "Hf": 0.0, "Ga": 0.0, "Sr": 0.01}, "lowest_empty_state_shares": {"O": 0.4, "Si": 0.0, "Hf": 0.59, "Ga": 0.0, "Sr": 0.0}, "threshold_shift_V": 0.684, "largest_force_left_eV_per_angstrom": 0.052, "dopants": {"Ga": {"effective_coordination_number": 4.26, "oxygen_bond_angstrom": 1.871, "share_of_its_oxygens_on_Si": 0.6, "share_of_its_oxygens_on_Hf": 0.47}, "Sr": {"effective_coordination_number": 5.3, "oxygen_bond_angstrom": 2.542, "share_of_its_oxygens_on_Si": 0.75, "share_of_its_oxygens_on_Hf": 0.35}}, "Si_O_Si_bridges": 39, "oxygens_on_one_Si": 18, "O_O_bonds": 0}, "structure_from_the_learned_potentials": {"cell_angstrom": [10.5, 10.5, 29.0], "elements": "O O O O O Si Si O Si Si Si Si O O O O O O Si O O O Si O Si Si O Si Si O O O O O O Si O O O O Si O O O O Si Si Si O O O Si Si Si O O O O O O O Si O O O Si O O Si Si O O Hf O O O Hf Hf O O O O Hf O O Hf O O Hf O Hf O O O Hf O O O O O Hf Hf O O O O O O O Hf O O O O O O O Hf Hf Hf Hf O O O O O Hf O O Hf Hf O O Hf Hf O O Hf Hf O Hf Hf O O O O Ga Ga Sr Sr Ga O Sr Ga O O O O O O Sr O", "tags": "000111011101001011000011101100111010001100010100101011000010011110001111122112112121112111222211122221122222211211121122211122222212112112111221111111111111111111", "positions_angstrom": [[0.65, 7.372, 8.847], [7.923, 1.244, 9.076], [8.606, 9.774, 6.063], [3.265, 3.31, 16.162], [0.213, 8.735, 16.043], [7.378, 7.108, 10.224], [7.054, 9.508, 6.506], [7.401, 5.773, 11.136], [8.114, 2.834, 9.407], [6.302, 4.567, 11.133], [3.577, 5.791, 7.438], [4.454, 9.948, 16.413], [9.646, 9.429, 8.371], [1.666, 3.479, 5.511], [8.874, 7.814, 10.422], [0.365, 2.667, 7.609], [0.738, 2.925, 12.284], [2.84, 3.978, 11.273], [6.63, 6.561, 7.241], [2.725, 1.775, 7.132], [2.504, 6.864, 6.839], [7.392, 6.573, 8.686], [2.28, 3.269, 12.608], [2.212, 0.27, 11.509], [7.211, 2.932, 13.429], [6.426, 0.661, 8.813], [4.273, 9.869, 12.722], [9.857, 2.471, 11.658], [10.016, 9.482, 6.802], [9.395, 3.806, 5.738], [10.147, 0.9, 11.235], [9.457, 3.154, 10.252], [2.059, 10.144, 14.124], [0.58, 0.2, 6.619], [3.142, 1.959, 13.108], [1.262, 1.297, 7.622], [8.175, 3.65, 8.051], [7.003, 2.709, 5.812], [6.828, 3.319, 10.245], [2.934, 6.61, 11.442], [0.353, 3.848, 6.462], [1.536, 0.612, 9.051], [5.041, 6.431, 7.53], [2.148, 4.214, 13.918], [3.737, 4.37, 6.692], [6.909, 7.596, 14.337], [5.783, 1.675, 6.121], [3.136, 2.977, 6.127], [8.707, 2.801, 12.734], [4.432, 2.27, 5.394], [5.183, 9.269, 17.756], [7.929, 3.869, 6.465], [3.336, 5.392, 10.521], [0.973, 0.2, 10.539], [6.676, 9.743, 8.078], [6.801, 7.912, 6.336], [5.627, 1.62, 7.756], [6.175, 0.134, 5.679], [6.229, 8.12, 10.659], [0.434, 5.36, 7.079], [0.163, 8.031, 6.386], [10.107, 8.382, 9.522], [0.46, 9.155, 10.657], [6.21, 3.996, 12.652], [6.946, 7.962, 15.961], [0.928, 6.899, 7.292], [2.892, 5.455, 8.869], [7.207, 5.324, 6.354], [2.962, 0.338, 12.944], [2.148, 4.356, 15.569], [4.966, 5.147, 10.477], [5.585, 6.736, 14.088], [10.419, 2.565, 17.798], [1.729, 0.214, 21.593], [10.473, 8.319, 23.603], [6.976, 9.323, 19.538], [7.002, 7.903, 17.988], [3.476, 1.631, 22.077], [10.452, 9.359, 19.675], [8.635, 1.376, 17.895], [6.977, 0.261, 23.548], [0.694, 3.958, 16.286], [10.474, 6.879, 22.08], [5.19, 6.699, 17.931], [3.358, 4.158, 19.18], [8.775, 5.286, 19.39], [5.224, 7.994, 21.789], [1.737, 9.31, 17.965], [1.744, 0.219, 19.48], [3.455, 8.675, 16.086], [5.225, 9.467, 23.178], [8.736, 5.465, 21.594], [3.475, 0.262, 23.549], [8.722, 7.991, 21.792], [3.7, 2.486, 17.923], [3.576, 1.342, 19.924], [5.444, 1.388, 18.042], [6.971, 8.32, 23.606], [5.225, 2.745, 21.786], [6.977, 5.51, 23.549], [5.226, 4.217, 23.177], [1.726, 5.328, 19.525], [3.52, 9.318, 19.677], [10.478, 5.51, 23.553], [3.476, 5.512, 23.551], [3.476, 8.321, 23.604], [8.736, 0.214, 21.594], [1.728, 5.464, 21.594], [10.478, 0.259, 23.551], [0.026, 8.021, 18.173], [8.631, 3.914, 17.753], [8.726, 2.742, 21.791], [3.52, 6.603, 19.933], [10.393, 1.375, 19.866], [1.687, 6.739, 18.07], [1.725, 7.992, 21.793], [8.807, 6.672, 17.84], [3.416, 7.907, 18.219], [3.474, 6.882, 22.078], [6.973, 6.881, 22.08], [1.726, 9.467, 23.179], [3.314, 0.568, 16.791], [7.014, 6.609, 19.775], [1.77, 1.977, 18.346], [5.23, 0.218, 21.593], [10.477, 3.07, 23.601], [8.726, 9.466, 23.179], [6.974, 3.071, 23.602], [1.728, 2.742, 21.789], [1.728, 4.216, 23.178], [8.735, 0.025, 19.484], [3.478, 3.07, 23.603], [5.473, 3.904, 17.796], [5.251, 5.272, 19.394], [6.975, 1.632, 22.078], [10.418, 6.626, 19.93], [0.33, 0.87, 16.523], [8.729, 4.216, 23.178], [5.246, 10.489, 19.527], [7.044, 1.369, 19.992], [7.05, 2.689, 18.38], [10.477, 1.629, 22.077], [5.227, 5.467, 21.592], [0.138, 4.135, 19.24], [7.035, 4.108, 19.797], [2.788, 5.818, 15.696], [9.443, 10.167, 16.252], [1.728, 10.046, 16.039], [5.188, 4.801, 15.458], [3.293, 7.387, 13.717], [5.61, 9.598, 11.495], [5.678, 0.396, 10.223], [9.502, 8.888, 13.015], [6.857, 0.079, 14.3], [8.741, 9.256, 17.751], [7.349, 3.551, 14.914], [6.842, 8.989, 13.293], [8.38, 6.982, 14.028], [8.629, 10.465, 14.705], [6.542, 1.482, 13.243], [9.082, 5.17, 15.558], [5.515, 0.048, 15.447]]}, "structure_after_r2SCAN": {"cell_angstrom": [10.5, 10.5, 29.0], "elements": "O O O O O Si Si O Si Si Si Si O O O O O O Si O O O Si O Si Si O Si Si O O O O O O Si O O O O Si O O O O Si Si Si O O O Si Si Si O O O O O O O Si O O O Si O O Si Si O O Hf O O O Hf Hf O O O O Hf O O Hf O O Hf O Hf O O O Hf O O O O O Hf Hf O O O O O O O Hf O O O O O O O Hf Hf Hf Hf O O O O O Hf O O Hf Hf O O Hf Hf O O Hf Hf O Hf Hf O O O O Ga Ga Sr Sr Ga O Sr Ga O O O O O O Sr O", "tags": "000111011101001011000011101100111010001100010100101011000010011110001111122112112121112111222211122221122222211211121122211122222212112112111221111111111111111111", "positions_angstrom": [[0.65, 7.372, 8.847], [7.923, 1.244, 9.076], [8.606, 9.774, 6.063], [3.776, 3.544, 15.77], [0.653, 9.004, 15.69], [7.462, 7.121, 10.207], [7.054, 9.508, 6.506], [7.576, 5.784, 11.112], [8.145, 2.82, 9.397], [6.428, 4.642, 11.116], [3.577, 5.791, 7.438], [5.005, 10.195, 16.011], [9.646, 9.429, 8.371], [1.666, 3.479, 5.511], [8.92, 7.852, 10.397], [0.365, 2.667, 7.609], [1.013, 2.957, 12.023], [3.13, 3.906, 11.046], [6.63, 6.561, 7.241], [2.725, 1.775, 7.132], [2.504, 6.864, 6.839], [7.392, 6.573, 8.686], [2.542, 3.276, 12.384], [2.424, 0.231, 11.347], [7.508, 3.049, 13.315], [6.426, 0.661, 8.813], [4.562, 9.929, 12.616], [10.052, 2.537, 11.602], [10.016, 9.482, 6.802], [9.395, 3.806, 5.738], [10.296, 0.916, 11.338], [9.533, 3.08, 10.185], [2.306, 10.202, 13.86], [0.58, 0.2, 6.619], [3.409, 1.989, 12.901], [1.262, 1.297, 7.622], [8.175, 3.65, 8.051], [7.003, 2.709, 5.812], [6.905, 3.342, 10.285], [2.964, 6.56, 11.404], [0.353, 3.848, 6.462], [1.536, 0.612, 9.051], [5.041, 6.431, 7.53], [2.381, 4.279, 13.629], [3.737, 4.37, 6.692], [7.391, 7.797, 13.994], [5.783, 1.675, 6.121], [3.136, 2.977, 6.127], [9.079, 3.18, 12.75], [4.432, 2.27, 5.394], [5.756, 9.531, 17.35], [7.929, 3.869, 6.465], [3.46, 5.41, 10.448], [1.065, 0.211, 10.539], [6.676, 9.743, 8.078], [6.801, 7.912, 6.336], [5.627, 1.62, 7.756], [6.175, 0.134, 5.679], [6.259, 8.071, 10.637], [0.434, 5.36, 7.079], [0.163, 8.031, 6.386], [10.14, 8.408, 9.521], [0.541, 9.173, 10.64], [6.408, 4.12, 12.678], [7.439, 8.303, 15.564], [0.928, 6.899, 7.292], [2.892, 5.455, 8.869], [7.207, 5.324, 6.354], [3.256, 0.383, 12.716], [2.619, 4.554, 15.215], [5.117, 5.286, 10.466], [6.056, 6.969, 13.743], [10.983, 2.817, 17.46], [2.317, 0.515, 21.127], [11.062, 8.62, 23.137], [7.525, 9.6, 19.153], [7.557, 8.171, 17.581], [4.064, 1.931, 21.61], [11.024, 9.661, 19.205], [9.178, 1.573, 17.377], [7.566, 0.562, 23.082], [1.215, 4.207, 16.009], [11.062, 7.18, 21.614], [5.747, 6.938, 17.471], [3.918, 4.443, 18.752], [9.35, 5.549, 18.932], [5.813, 8.294, 21.323], [2.298, 9.536, 17.538], [2.326, 0.475, 19.024], [4.045, 8.898, 15.692], [5.814, 9.768, 22.712], [9.325, 5.766, 21.128], [4.064, 0.562, 23.083], [9.311, 8.292, 21.326], [4.275, 2.741, 17.514], [4.179, 1.634, 19.475], [6.021, 1.64, 17.575], [7.56, 8.62, 23.14], [5.813, 3.046, 21.32], [7.565, 5.811, 23.082], [5.814, 4.517, 22.711], [2.295, 5.604, 19.07], [4.076, 9.614, 19.233], [11.067, 5.811, 23.087], [4.064, 5.813, 23.085], [4.065, 8.622, 23.138], [9.325, 0.514, 21.128], [2.316, 5.765, 21.128], [11.066, 0.56, 23.085], [0.558, 8.264, 17.725], [9.236, 4.148, 17.314], [9.314, 3.043, 21.325], [4.096, 6.89, 19.484], [10.923, 1.675, 19.4], [2.26, 7.001, 17.614], [2.313, 8.293, 21.327], [9.346, 6.92, 17.4], [3.984, 8.168, 17.789], [4.062, 7.182, 21.612], [7.561, 7.182, 21.614], [2.314, 9.767, 22.713], [3.85, 0.791, 16.427], [7.571, 6.893, 19.341], [2.352, 2.265, 17.974], [5.819, 0.519, 21.127], [11.066, 3.37, 23.134], [9.314, 9.766, 22.712], [7.562, 3.372, 23.136], [2.317, 3.043, 21.323], [2.316, 4.516, 22.712], [9.275, 0.29, 19.055], [4.066, 3.371, 23.137], [5.993, 4.16, 17.386], [5.819, 5.541, 18.952], [7.563, 1.933, 21.612], [10.99, 6.921, 19.474], [0.913, 1.135, 16.193], [9.317, 4.517, 22.712], [5.821, 10.774, 19.074], [7.637, 1.682, 19.509], [7.608, 2.967, 17.849], [11.065, 1.93, 21.611], [5.815, 5.767, 21.126], [0.697, 4.421, 18.869], [7.611, 4.388, 19.294], [3.262, 6.013, 15.24], [9.924, 10.559, 15.98], [2.222, 10.282, 15.729], [5.647, 5.095, 15.125], [3.742, 7.596, 13.403], [5.974, 9.636, 11.468], [5.723, 0.42, 10.229], [10.302, 8.968, 13.141], [7.418, 0.246, 13.975], [9.251, 9.494, 17.38], [7.622, 3.512, 14.863], [7.313, 9.183, 12.96], [8.838, 7.106, 13.749], [9.17, 10.734, 14.383], [7.062, 1.591, 12.843], [9.578, 5.088, 14.935], [6.028, 0.365, 15.054]]}, "run_times": ["melt and quench of 2 cells with the learned potential PET-MAD, 64 runs (162 atoms): 2,303 to 5,479 s each on 4 vCPUs (AMD EPYC, Intel Xeon).", "r²SCAN relaxation, 128 runs (162 atoms): 106 to 926 s each on 16 vCPUs (AMD EPYC, Intel Xeon).", "HSE06 single point, 4 runs (162 atoms): 407 to 569 s each on 16 vCPUs (AMD EPYC)."]}